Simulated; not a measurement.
{"material": "amorphous N₅₀Si₄₀H₁₀ at 2.869 g/cm³", "nominal_atomic_percent": {"H": 10.0, "N": 50.0, "Si": 40.0}, "how_its_cells_were_made": "Learned potentials (NEPs) cooled 6 melts of about 110 atoms (starting temperature 4000 K) at 8.8 to 35 K/ps, at the stated density. Of several coolings of each, the amorphous one of lowest energy was annealed by the learned potential PET-MAD. The amorphous ones were 3 from NEP89 and 3 from the NEP fitted to PBEsol. VASP, in r²SCAN+rVV10 without spin, then relaxed each glass's atoms at 0 K. Springs hindered gas molecules from forming while it was hot. The density is an input. So fast a quench leaves far more dangling bonds than a real film has, and the composition may really crystallise or unmix.", "cells": 6, "density": {"method": "It's an input.", "g_per_cm3": 2.87}, "pressure": {"method": "The static pressure at that density, in r²SCAN+rVV10 by our DFT code.", "known_error": "It was within 1.5 GPa of VASP's in 19 films. It depends on the quench, and isn't a prediction of a deposited film's stress.", "gpa": -2.9}, "thermal_conductivity": {"method": "Calculated by the harmonic theory of Allen and Feldman, in r²SCAN+rVV10 without spin, by our plane-wave PAW DFT code. That relaxed each cell's atoms again at its volume, to 0.003 eV/Å, and found its force constants by perturbation theory, at 500 eV and the k-point (¼, ¼, ¼). They were interpolated to 4×4×4 wavevectors, with the long-ranged forces of the Born charges. A mode's diffusivity sums its couplings to the others by the heat flux, and we gave that sum's delta function a Gaussian's standard deviation of 1.7 to 1.8 meV, which is four spacings of the lower half of the modes. The modes have Bose–Einstein statistics, and the structure is frozen at every temperature. Anharmonicity, the long free paths of sound waves, any electrons' heat and a film's interfaces are left out.", "known_error": "It failed its check, and can read far too low. For 17 films of silicon nitride, silicon and carbon at room temperature, it gave a median 0.7 of the measured value, and 0.4 to 1.0 for eight in ten. It told them apart no better than one constant does. Hydrogenated silicon came out at a third of the measured value, and a bulk diamond-like carbon at under a tenth. Three carbon films read 0.8 to 1.5 at room temperature, and 0.4 to 0.9 at 100 K.", "numerical_tests": "In tests on ten networks' cells, more k-points moved the value at 300 K by 1% or less, and the Born charges' forces by up to 3%. Twice the atoms raised silicon's by 11%. VASP's force constants, with our own sum, agreed within about 1% in one cell.", "cautions": ["Some of these results are doubtful; see the notes after them."], "at_300_k_w_per_m_k": 1.36, "its_standard_error_over_the_cells": 0.02, "by_cell_at_300_k_w_per_m_k": {"1": 1.38, "2": 1.39, "3": 1.27, "4": 1.41, "5": 1.35, "6": 1.35}, "thermal_diffusivity_at_300_k_mm2_per_s": 0.654, "by_temperature_w_per_m_k": {"100 K": 0.489, "150 K": 0.801, "200 K": 1.04, "250 K": 1.22, "300 K": 1.36, "400 K": 1.54, "500 K": 1.65, "600 K": 1.72}, "notes_on_the_results": {"cautions": ["In every cell, halving or doubling the Gaussian changes the value at 100 K by 17 to 22%."]}}, "minimum_thermal_conductivity": {"method": "Cahill and Pohl's formula, for comparison, with the speeds of sound from Voigt's averages of VASP's r²SCAN+rVV10 elastic constants. For those a learned potential proposed how the ions follow a strain.", "known_error": "For 17 films, the value at 300 K was a median 0.75 of the measured one, and 0.55 to 1.5 for eight in ten. It told them apart no better than one constant does.", "longitudinal_and_transverse_speeds_km_per_s": [9.95, 5.82], "at_300_k_w_per_m_k": 1.6, "at_high_temperature_w_per_m_k": 2.5}, "thermodynamics": {"method": "Our harmonic sums over the same r²SCAN+rVV10 modes of our DFT code, at constant volume.", "known_error": "They weren't checked against measurements. They leave out anharmonicity, expansion, the glass transition and the configurational entropy.", "heat_capacity_j_per_g_k": {"100 K": 0.162, "150 K": 0.321, "200 K": 0.473, "250 K": 0.609, "300 K": 0.724, "400 K": 0.899, "500 K": 1.01, "600 K": 1.09}, "vibrational_entropy_at_300_k_j_per_k_and_mole_of_atoms": 9.55, "zero_point_energy_mev_per_atom": 124.0}, "vibrations": {"method": "Our sums over the same harmonic r²SCAN+rVV10 modes and Allen–Feldman diffusivities of our DFT code, with the cells pooled. A participation ratio is 1 where all atoms share a mode's energy equally.", "known_error": "They weren't checked against measurements. In four cells of various glasses, VASP's wavenumbers agreed within about 5 cm⁻¹ (root mean square). So small a cell describes the lowest band poorly, and overstates a localised mode's participation ratio.", "columns": ["per cent of the modes", "their mean diffusivity in mm²/s", "per cent of the conductivity at 300 K", "their mean participation ratio at Γ", "per cent of the infrared intensity at Γ, by the Born charges of every cell"], "by_wavenumber_per_cm": {"0 to 200": [6.6, 1.431, 26.1, 0.4, 0.4], "200 to 400": [24.2, 0.755, 44.1, 0.47, 3.5], "400 to 600": [20.0, 0.537, 20.1, 0.43, 11.0], "600 to 800": [17.2, 0.255, 5.6, 0.29, 29.5], "800 to 1000": [20.6, 0.222, 3.4, 0.25, 44.0], "1000 to 1200": [7.2, 0.196, 0.7, 0.12, 7.6], "1200 to 1400": [0.8, 0.009, 0.0, 0.02, 0.5], "1800 to 2000": [0.1, 0.057, 0.0, 0.01, 0.4], "2000 to 2200": [0.3, 0.001, 0.0, 0.01, 0.4], "2200 to 2400": [1.1, 0.003, 0.0, 0.01, 0.7], "2400 to 2600": [0.3, 0.001, 0.0, 0.01, 0.1], "2800 to 3000": [0.1, 0.011, 0.0, 0.01, 0.3], "3000 to 3200": [0.1, 0.002, 0.0, 0.01, 0.2], "3200 to 3400": [0.6, 0.001, 0.0, 0.01, 0.9], "3400 to 3600": [0.9, 0.0, 0.0, 0.01, 0.5]}}, "dielectric_response": {"method": "Perturbation theory in r²SCAN+rVV10 by our DFT code, on a shifted 2×2×2 mesh, with the ions' part from the harmonic modes at Γ. One soft mode can dominate that part in a cell, so these are medians over every cell.", "known_error": "These weren't checked against measurements, and defect levels in a quenched cell's gap can inflate them. In 16 cells the electronic constant was a median 7% above that of a method in VASP, and the static one 11%.", "electronic_dielectric_constant": 4.39, "static_dielectric_constant": 8.61, "mean_born_charges_e": {"H": -0.06, "N": -2.5, "Si": 3.14}}, "run_times": ["r²SCAN+rVV10 relaxation, perturbation theory with a field and Allen–Feldman sums in our DFT code, 6 runs (110 atoms): 464 to 816 s each on 16 vCPUs (AMD EPYC)."]}